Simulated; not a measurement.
{"series": "A molecule breaks one of a surface atom's bonds (the etchant: H₂O; the surface: Si(100)-(2×1), with one Cl on each dimer atom; the site: 1; the bond: to Cl; the atom's end groups: Cl; the atom's bonds to the solid: 3)", "what_changes": "the proton's relay", "about": "These values are gathered from the members' own records, and the series may have further members that aren't given here. A pair of members is compared in the methods that have both. The methods disagree on it if two put it in opposite orders, each by more than any stated margin, and it's otherwise too close to tell if one is within that margin. Signs are counted likewise. A percentage is null where the mean size is within the margin. Agreement between methods doesn't show that they're right.", "quantities": [{"quantity": "the barrier from the lowest earlier minimum on the surface to the saddle, in eV", "methods_and_checks": ["Plane-wave PAW DFT on slabs in VASP 6.6.1, with no zero-point terms. A learned potential proposed the structures, r²SCAN+rVV10 converged them, and any other method is a single point on those. Where 17 saddles from the same search were set against experiments, mostly for small molecules on silicon and metals, r²SCAN+rVV10's energy from the gas was off by 0.38 eV on average (70% of their mean size), and too low in 16. Against seven measured activation energies of eliminations from silanes, halodisilanes and germanes in the gas, r²SCAN+rVV10 with zero-point terms was off by 0.18 eV on average (8%), and missed our mark on the changes between like reactions (0.28 eV off, or about 100% of their mean size). On those molecules ωB97M-V (7%) and CCSD(T) (5%) met our marks. The highest step of one atom's removal didn't predict the measured activation energies of eight whole etches of Si and SiO₂, and missed our mark. Three of those, all by halogens or their atoms, had a stage for which no path to a stable product was found, and the other five were off by 0.8 eV on average (about 80%). These checks, and any counts of repeated searches, are from calculations in our DFT code, another code. The quickest 26 of 28 steps that were searched afresh in both codes had the same sort of outcome, though in one a search found only a part of the path. Their r²SCAN+rVV10 barriers and other energies differed by a mean 0.018 eV (under 2%), and by at most 0.05 eV but for two reaction energies (0.13 and 0.28 eV), whose searches probably found different products. The other 2 weren't compared. RPBE has no dispersion term, so can put a state that dispersion binds, as it does a large adsorbed molecule, far too high. The methods' agreement is therefore also counted without it. A value “on a cluster” is a hybrid's on the slab, corrected to the named method on a cluster that is cut from it, and so isn't independent of that hybrid's."], "members": [{"member": "H₂O", "r²SCAN+rVV10": 0.16, "CCSD(T) on a cluster": 0.38, "HSE06-D3(BJ)": 0.29, "rev-vdW-DF2": 0.26, "RPBE": 0.5, "ωB97M-V on a cluster": 0.36}, {"member": "none", "r²SCAN+rVV10": 0.84, "CCSD(T) on a cluster": 0.93, "HSE06-D3(BJ)": 0.84, "rev-vdW-DF2": 0.76, "RPBE": 0.94, "ωB97M-V on a cluster": 0.84}], "agreement": {"margin": 0.03, "all methods but CCSD(T) on a cluster and RPBE and ωB97M-V on a cluster": {"on_each_member's_sign": {"agree": 2, "disagree": 0}, "on_each_pair's_order": {"agree": 1, "disagree": 0}}, "all methods": {"on_each_member's_sign": {"agree": 2, "disagree": 0}, "on_each_pair's_order": {"agree": 1, "disagree": 0}}, "HSE06-D3(BJ) against r²SCAN+rVV10": {"on_each_member's_sign": {"agree": 2, "disagree": 0}, "on_each_pair's_order": {"agree": 1, "disagree": 0}, "mean_difference": 0.065, "mean_absolute_difference_as_percent_of_the_mean_size": 13.0, "mean_absolute_difference_in_changes_between_members_as_percent_of_their_mean_size": 19.1}, "rev-vdW-DF2 against r²SCAN+rVV10": {"on_each_member's_sign": {"agree": 2, "disagree": 0}, "on_each_pair's_order": {"agree": 1, "disagree": 0}, "mean_difference": 0.01, "mean_absolute_difference_as_percent_of_the_mean_size": 18.0, "mean_absolute_difference_in_changes_between_members_as_percent_of_their_mean_size": 26.5}, "CCSD(T) on a cluster against r²SCAN+rVV10": {"on_each_member's_sign": {"agree": 2, "disagree": 0}, "on_each_pair's_order": {"agree": 1, "disagree": 0}, "mean_difference": 0.155, "mean_absolute_difference_as_percent_of_the_mean_size": 31.0, "mean_absolute_difference_in_changes_between_members_as_percent_of_their_mean_size": 19.1}, "RPBE against r²SCAN+rVV10": {"on_each_member's_sign": {"agree": 2, "disagree": 0}, "on_each_pair's_order": {"agree": 1, "disagree": 0}, "mean_difference": 0.22, "mean_absolute_difference_as_percent_of_the_mean_size": 44.0, "mean_absolute_difference_in_changes_between_members_as_percent_of_their_mean_size": 35.3}, "ωB97M-V on a cluster against r²SCAN+rVV10": {"on_each_member's_sign": {"agree": 2, "disagree": 0}, "on_each_pair's_order": {"agree": 1, "disagree": 0}, "mean_difference": 0.1, "mean_absolute_difference_as_percent_of_the_mean_size": 20.0, "mean_absolute_difference_in_changes_between_members_as_percent_of_their_mean_size": 29.4}}}, {"quantity": "the largest rise on the whole way from the reactants to the products, any desorption included, in eV", "methods_and_checks": ["Plane-wave PAW DFT on slabs in VASP 6.6.1, with no zero-point terms. A learned potential proposed the structures, r²SCAN+rVV10 converged them, and any other method is a single point on those. Where 17 saddles from the same search were set against experiments, mostly for small molecules on silicon and metals, r²SCAN+rVV10's energy from the gas was off by 0.38 eV on average (70% of their mean size), and too low in 16. Against seven measured activation energies of eliminations from silanes, halodisilanes and germanes in the gas, r²SCAN+rVV10 with zero-point terms was off by 0.18 eV on average (8%), and missed our mark on the changes between like reactions (0.28 eV off, or about 100% of their mean size). On those molecules ωB97M-V (7%) and CCSD(T) (5%) met our marks. The highest step of one atom's removal didn't predict the measured activation energies of eight whole etches of Si and SiO₂, and missed our mark. Three of those, all by halogens or their atoms, had a stage for which no path to a stable product was found, and the other five were off by 0.8 eV on average (about 80%). These checks, and any counts of repeated searches, are from calculations in our DFT code, another code. The quickest 26 of 28 steps that were searched afresh in both codes had the same sort of outcome, though in one a search found only a part of the path. Their r²SCAN+rVV10 barriers and other energies differed by a mean 0.018 eV (under 2%), and by at most 0.05 eV but for two reaction energies (0.13 and 0.28 eV), whose searches probably found different products. The other 2 weren't compared. RPBE has no dispersion term, so can put a state that dispersion binds, as it does a large adsorbed molecule, far too high. The methods' agreement is therefore also counted without it. A value “on a cluster” is a hybrid's on the slab, corrected to the named method on a cluster that is cut from it, and so isn't independent of that hybrid's."], "members": [{"member": "H₂O", "note": "It includes the relay's own desorption.", "r²SCAN+rVV10": 0.85, "CCSD(T) on a cluster": 0.62, "HSE06-D3(BJ)": 0.76, "rev-vdW-DF2": 0.77, "RPBE": 0.87, "ωB97M-V on a cluster": 0.66}, {"member": "none", "r²SCAN+rVV10": 0.84, "CCSD(T) on a cluster": 0.93, "HSE06-D3(BJ)": 0.84, "rev-vdW-DF2": 0.76, "RPBE": 1.25, "ωB97M-V on a cluster": 0.84}], "agreement": {"margin": 0.03, "all methods but CCSD(T) on a cluster and RPBE and ωB97M-V on a cluster": {"on_each_member's_sign": {"agree": 2, "disagree": 0}, "on_each_pair's_order": {"agree": 0, "disagree": 0, "too_close_to_tell": 1}}, "all methods": {"on_each_member's_sign": {"agree": 2, "disagree": 0}, "on_each_pair's_order": {"agree": 0, "disagree": 0, "too_close_to_tell": 1}}, "HSE06-D3(BJ) against r²SCAN+rVV10": {"on_each_member's_sign": {"agree": 2, "disagree": 0}, "on_each_pair's_order": {"agree": 0, "disagree": 0, "too_close_to_tell": 1}, "mean_difference": -0.045, "mean_absolute_difference_as_percent_of_the_mean_size": 5.3, "mean_absolute_difference_in_changes_between_members_as_percent_of_their_mean_size": null}, "rev-vdW-DF2 against r²SCAN+rVV10": {"on_each_member's_sign": {"agree": 2, "disagree": 0}, "on_each_pair's_order": {"agree": 0, "disagree": 0, "too_close_to_tell": 1}, "mean_difference": -0.08, "mean_absolute_difference_as_percent_of_the_mean_size": 9.5, "mean_absolute_difference_in_changes_between_members_as_percent_of_their_mean_size": null}, "CCSD(T) on a cluster against r²SCAN+rVV10": {"on_each_member's_sign": {"agree": 2, "disagree": 0}, "on_each_pair's_order": {"agree": 0, "disagree": 0, "too_close_to_tell": 1}, "mean_difference": -0.07, "mean_absolute_difference_as_percent_of_the_mean_size": 18.9, "mean_absolute_difference_in_changes_between_members_as_percent_of_their_mean_size": null}, "RPBE against r²SCAN+rVV10": {"on_each_member's_sign": {"agree": 2, "disagree": 0}, "on_each_pair's_order": {"agree": 0, "disagree": 0, "too_close_to_tell": 1}, "mean_difference": 0.215, "mean_absolute_difference_as_percent_of_the_mean_size": 25.4, "mean_absolute_difference_in_changes_between_members_as_percent_of_their_mean_size": null}, "ωB97M-V on a cluster against r²SCAN+rVV10": {"on_each_member's_sign": {"agree": 2, "disagree": 0}, "on_each_pair's_order": {"agree": 0, "disagree": 0, "too_close_to_tell": 1}, "mean_difference": -0.095, "mean_absolute_difference_as_percent_of_the_mean_size": 11.2, "mean_absolute_difference_in_changes_between_members_as_percent_of_their_mean_size": null}}}, {"quantity": "the saddle's energy from the gas, in eV", "methods_and_checks": ["Plane-wave PAW DFT on slabs in VASP 6.6.1, with no zero-point terms. A learned potential proposed the structures, r²SCAN+rVV10 converged them, and any other method is a single point on those. Where 17 saddles from the same search were set against experiments, mostly for small molecules on silicon and metals, r²SCAN+rVV10's energy from the gas was off by 0.38 eV on average (70% of their mean size), and too low in 16. Against seven measured activation energies of eliminations from silanes, halodisilanes and germanes in the gas, r²SCAN+rVV10 with zero-point terms was off by 0.18 eV on average (8%), and missed our mark on the changes between like reactions (0.28 eV off, or about 100% of their mean size). On those molecules ωB97M-V (7%) and CCSD(T) (5%) met our marks. The highest step of one atom's removal didn't predict the measured activation energies of eight whole etches of Si and SiO₂, and missed our mark. Three of those, all by halogens or their atoms, had a stage for which no path to a stable product was found, and the other five were off by 0.8 eV on average (about 80%). These checks, and any counts of repeated searches, are from calculations in our DFT code, another code. The quickest 26 of 28 steps that were searched afresh in both codes had the same sort of outcome, though in one a search found only a part of the path. Their r²SCAN+rVV10 barriers and other energies differed by a mean 0.018 eV (under 2%), and by at most 0.05 eV but for two reaction energies (0.13 and 0.28 eV), whose searches probably found different products. The other 2 weren't compared. RPBE has no dispersion term, so can put a state that dispersion binds, as it does a large adsorbed molecule, far too high. The methods' agreement is therefore also counted without it. A value “on a cluster” is a hybrid's on the slab, corrected to the named method on a cluster that is cut from it, and so isn't independent of that hybrid's."], "members": [{"member": "H₂O", "r²SCAN+rVV10": -0.4, "CCSD(T) on a cluster": 0.0, "HSE06-D3(BJ)": -0.14, "rev-vdW-DF2": -0.26, "RPBE": 0.87, "ωB97M-V on a cluster": -0.08}, {"member": "none", "r²SCAN+rVV10": 0.45, "CCSD(T) on a cluster": 0.64, "HSE06-D3(BJ)": 0.53, "rev-vdW-DF2": 0.42, "RPBE": 1.25, "ωB97M-V on a cluster": 0.51}], "agreement": {"margin": 0.03, "all methods but CCSD(T) on a cluster and RPBE and ωB97M-V on a cluster": {"on_each_member's_sign": {"agree": 2, "disagree": 0}, "on_each_pair's_order": {"agree": 1, "disagree": 0}}, "all methods": {"on_each_member's_sign": {"agree": 1, "disagree": 1}, "on_each_pair's_order": {"agree": 1, "disagree": 0}}, "HSE06-D3(BJ) against r²SCAN+rVV10": {"on_each_member's_sign": {"agree": 2, "disagree": 0}, "on_each_pair's_order": {"agree": 1, "disagree": 0}, "mean_difference": 0.17, "mean_absolute_difference_as_percent_of_the_mean_size": 40.0, "mean_absolute_difference_in_changes_between_members_as_percent_of_their_mean_size": 21.2}, "rev-vdW-DF2 against r²SCAN+rVV10": {"on_each_member's_sign": {"agree": 2, "disagree": 0}, "on_each_pair's_order": {"agree": 1, "disagree": 0}, "mean_difference": 0.055, "mean_absolute_difference_as_percent_of_the_mean_size": 20.0, "mean_absolute_difference_in_changes_between_members_as_percent_of_their_mean_size": 20.0}, "CCSD(T) on a cluster against r²SCAN+rVV10": {"on_each_member's_sign": {"agree": 1, "disagree": 0, "too_close_to_tell": 1}, "on_each_pair's_order": {"agree": 1, "disagree": 0}, "mean_difference": 0.295, "mean_absolute_difference_as_percent_of_the_mean_size": 69.4, "mean_absolute_difference_in_changes_between_members_as_percent_of_their_mean_size": 24.7}, "RPBE against r²SCAN+rVV10": {"on_each_member's_sign": {"agree": 1, "disagree": 1}, "on_each_pair's_order": {"agree": 1, "disagree": 0}, "mean_difference": 1.04, "mean_absolute_difference_as_percent_of_the_mean_size": 243.5, "mean_absolute_difference_in_changes_between_members_as_percent_of_their_mean_size": 55.3}, "ωB97M-V on a cluster against r²SCAN+rVV10": {"on_each_member's_sign": {"agree": 2, "disagree": 0}, "on_each_pair's_order": {"agree": 1, "disagree": 0}, "mean_difference": 0.19, "mean_absolute_difference_as_percent_of_the_mean_size": 44.7, "mean_absolute_difference_in_changes_between_members_as_percent_of_their_mean_size": 30.6}}}, {"quantity": "the adsorption energy, in eV", "methods_and_checks": ["Plane-wave PAW DFT on slabs in VASP 6.6.1, with no zero-point terms. A learned potential proposed the structures, r²SCAN+rVV10 converged them, and any other method is a single point on those. Where 17 saddles from the same search were set against experiments, mostly for small molecules on silicon and metals, r²SCAN+rVV10's energy from the gas was off by 0.38 eV on average (70% of their mean size), and too low in 16. Against seven measured activation energies of eliminations from silanes, halodisilanes and germanes in the gas, r²SCAN+rVV10 with zero-point terms was off by 0.18 eV on average (8%), and missed our mark on the changes between like reactions (0.28 eV off, or about 100% of their mean size). On those molecules ωB97M-V (7%) and CCSD(T) (5%) met our marks. The highest step of one atom's removal didn't predict the measured activation energies of eight whole etches of Si and SiO₂, and missed our mark. Three of those, all by halogens or their atoms, had a stage for which no path to a stable product was found, and the other five were off by 0.8 eV on average (about 80%). These checks, and any counts of repeated searches, are from calculations in our DFT code, another code. The quickest 26 of 28 steps that were searched afresh in both codes had the same sort of outcome, though in one a search found only a part of the path. Their r²SCAN+rVV10 barriers and other energies differed by a mean 0.018 eV (under 2%), and by at most 0.05 eV but for two reaction energies (0.13 and 0.28 eV), whose searches probably found different products. The other 2 weren't compared. RPBE has no dispersion term, so can put a state that dispersion binds, as it does a large adsorbed molecule, far too high. The methods' agreement is therefore also counted without it. A value “on a cluster” is a hybrid's on the slab, corrected to the named method on a cluster that is cut from it, and so isn't independent of that hybrid's."], "members": [{"member": "H₂O", "r²SCAN+rVV10": -0.56, "CCSD(T) on a cluster": -0.25, "HSE06-D3(BJ)": -0.43, "rev-vdW-DF2": -0.52, "RPBE": 0.65, "ωB97M-V on a cluster": -0.4}, {"member": "none", "r²SCAN+rVV10": -0.39, "CCSD(T) on a cluster": -0.29, "HSE06-D3(BJ)": -0.31, "rev-vdW-DF2": -0.34, "RPBE": 0.31, "ωB97M-V on a cluster": -0.33}], "agreement": {"margin": 0.03, "all methods but CCSD(T) on a cluster and RPBE and ωB97M-V on a cluster": {"on_each_member's_sign": {"agree": 2, "disagree": 0}, "on_each_pair's_order": {"agree": 1, "disagree": 0}}, "all methods": {"on_each_member's_sign": {"agree": 0, "disagree": 2}, "on_each_pair's_order": {"agree": 0, "disagree": 1}}, "HSE06-D3(BJ) against r²SCAN+rVV10": {"on_each_member's_sign": {"agree": 2, "disagree": 0}, "on_each_pair's_order": {"agree": 1, "disagree": 0}, "mean_difference": 0.105, "mean_absolute_difference_as_percent_of_the_mean_size": 22.1, "mean_absolute_difference_in_changes_between_members_as_percent_of_their_mean_size": 29.4}, "rev-vdW-DF2 against r²SCAN+rVV10": {"on_each_member's_sign": {"agree": 2, "disagree": 0}, "on_each_pair's_order": {"agree": 1, "disagree": 0}, "mean_difference": 0.045, "mean_absolute_difference_as_percent_of_the_mean_size": 9.5, "mean_absolute_difference_in_changes_between_members_as_percent_of_their_mean_size": 5.9}, "CCSD(T) on a cluster against r²SCAN+rVV10": {"on_each_member's_sign": {"agree": 2, "disagree": 0}, "on_each_pair's_order": {"agree": 0, "disagree": 1}, "mean_difference": 0.205, "mean_absolute_difference_as_percent_of_the_mean_size": 43.2, "mean_absolute_difference_in_changes_between_members_as_percent_of_their_mean_size": 123.5}, "RPBE against r²SCAN+rVV10": {"on_each_member's_sign": {"agree": 0, "disagree": 2}, "on_each_pair's_order": {"agree": 0, "disagree": 1}, "mean_difference": 0.955, "mean_absolute_difference_as_percent_of_the_mean_size": 201.1, "mean_absolute_difference_in_changes_between_members_as_percent_of_their_mean_size": 300.0}, "ωB97M-V on a cluster against r²SCAN+rVV10": {"on_each_member's_sign": {"agree": 2, "disagree": 0}, "on_each_pair's_order": {"agree": 1, "disagree": 0}, "mean_difference": 0.11, "mean_absolute_difference_as_percent_of_the_mean_size": 23.2, "mean_absolute_difference_in_changes_between_members_as_percent_of_their_mean_size": 58.8}}}, {"quantity": "the reaction energy, in eV", "methods_and_checks": ["Plane-wave PAW DFT on slabs in VASP 6.6.1, with no zero-point terms. A learned potential proposed the structures, r²SCAN+rVV10 converged them, and any other method is a single point on those. Where 17 saddles from the same search were set against experiments, mostly for small molecules on silicon and metals, r²SCAN+rVV10's energy from the gas was off by 0.38 eV on average (70% of their mean size), and too low in 16. Against seven measured activation energies of eliminations from silanes, halodisilanes and germanes in the gas, r²SCAN+rVV10 with zero-point terms was off by 0.18 eV on average (8%), and missed our mark on the changes between like reactions (0.28 eV off, or about 100% of their mean size). On those molecules ωB97M-V (7%) and CCSD(T) (5%) met our marks. The highest step of one atom's removal didn't predict the measured activation energies of eight whole etches of Si and SiO₂, and missed our mark. Three of those, all by halogens or their atoms, had a stage for which no path to a stable product was found, and the other five were off by 0.8 eV on average (about 80%). These checks, and any counts of repeated searches, are from calculations in our DFT code, another code. The quickest 26 of 28 steps that were searched afresh in both codes had the same sort of outcome, though in one a search found only a part of the path. Their r²SCAN+rVV10 barriers and other energies differed by a mean 0.018 eV (under 2%), and by at most 0.05 eV but for two reaction energies (0.13 and 0.28 eV), whose searches probably found different products. The other 2 weren't compared. RPBE has no dispersion term, so can put a state that dispersion binds, as it does a large adsorbed molecule, far too high. The methods' agreement is therefore also counted without it. A value “on a cluster” is a hybrid's on the slab, corrected to the named method on a cluster that is cut from it, and so isn't independent of that hybrid's. A relay comes back unchanged, so it can't change this energy. Any differences here only show which forms of the surface and the product each case's search found."], "members": [{"member": "H₂O", "r²SCAN+rVV10": 0.11, "CCSD(T) on a cluster": 0.14, "HSE06-D3(BJ)": 0.22, "rev-vdW-DF2": 0.15, "RPBE": 0.07, "ωB97M-V on a cluster": 0.16}, {"member": "none", "r²SCAN+rVV10": 0.14, "CCSD(T) on a cluster": 0.16, "HSE06-D3(BJ)": 0.24, "rev-vdW-DF2": 0.18, "RPBE": 0.09, "ωB97M-V on a cluster": 0.17}], "agreement": {"margin": 0.03, "all methods but CCSD(T) on a cluster and RPBE and ωB97M-V on a cluster": {"on_each_member's_sign": {"agree": 2, "disagree": 0}, "on_each_pair's_order": {"agree": 0, "disagree": 0, "too_close_to_tell": 1}}, "all methods": {"on_each_member's_sign": {"agree": 2, "disagree": 0}, "on_each_pair's_order": {"agree": 0, "disagree": 0, "too_close_to_tell": 1}}, "HSE06-D3(BJ) against r²SCAN+rVV10": {"on_each_member's_sign": {"agree": 2, "disagree": 0}, "on_each_pair's_order": {"agree": 0, "disagree": 0, "too_close_to_tell": 1}, "mean_difference": 0.105, "mean_absolute_difference_as_percent_of_the_mean_size": 84.0, "mean_absolute_difference_in_changes_between_members_as_percent_of_their_mean_size": 33.3}, "rev-vdW-DF2 against r²SCAN+rVV10": {"on_each_member's_sign": {"agree": 2, "disagree": 0}, "on_each_pair's_order": {"agree": 0, "disagree": 0, "too_close_to_tell": 1}, "mean_difference": 0.04, "mean_absolute_difference_as_percent_of_the_mean_size": 32.0, "mean_absolute_difference_in_changes_between_members_as_percent_of_their_mean_size": 0.0}, "CCSD(T) on a cluster against r²SCAN+rVV10": {"on_each_member's_sign": {"agree": 2, "disagree": 0}, "on_each_pair's_order": {"agree": 0, "disagree": 0, "too_close_to_tell": 1}, "mean_difference": 0.025, "mean_absolute_difference_as_percent_of_the_mean_size": 20.0, "mean_absolute_difference_in_changes_between_members_as_percent_of_their_mean_size": 33.3}, "RPBE against r²SCAN+rVV10": {"on_each_member's_sign": {"agree": 2, "disagree": 0}, "on_each_pair's_order": {"agree": 0, "disagree": 0, "too_close_to_tell": 1}, "mean_difference": -0.045, "mean_absolute_difference_as_percent_of_the_mean_size": 36.0, "mean_absolute_difference_in_changes_between_members_as_percent_of_their_mean_size": 33.3}, "ωB97M-V on a cluster against r²SCAN+rVV10": {"on_each_member's_sign": {"agree": 2, "disagree": 0}, "on_each_pair's_order": {"agree": 0, "disagree": 0, "too_close_to_tell": 1}, "mean_difference": 0.04, "mean_absolute_difference_as_percent_of_the_mean_size": 32.0, "mean_absolute_difference_in_changes_between_members_as_percent_of_their_mean_size": 66.7}}}]}